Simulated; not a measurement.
{"property": "how strain changes a hop's barrier", "host": "bixbyite Y2O3", "formula": "Y2O3", "defect": "F on a site of O paired with a vacancy of O", "symbol": "F_O–v_O", "method": "Plane-wave PAW DFT, in a supercell of 160 sites with one k-point away from Γ, Gaussian smearing of 0.01 eV and no symmetry, at 0 K and without vibrations, dispersion or spin–orbit coupling. The starts are the lowest form and the highest saddle of the lowest path for long-range travel that a search with elastic bands had found in r²SCAN, without strain and with an older build. That path keeps the vacancy within 4.7 Å of the guest. r²SCAN relaxed the atoms to 0.005 eV/Å without strain, and to 0.01 at each strain of the series. The saddle, to twice those forces, came from a minimum-mode search that tested its curvature and order once but not its ends, and was mostly followed by relaxations across that mode and our own Newton steps along it. HSE06 and PBEsol each moved the atoms again, without strain. Each method has its own lattice and elastic constants, and its cutoff's middle is 570 eV in r²SCAN, 510 eV in HSE06 and 510 eV in PBEsol. Each relaxed cell was searched for lower electronic states. A strained one starts from the unstrained structure and magnetic order, so another form may come lower under strain. Dipoles come from the stress less the perfect supercell's, averaged over the defect's own symmetry. Charged formation energies have Kumagai and Oba's correction, with r²SCAN's static permittivity and its slope in the strain. Their dipoles take the band edge's own slope, in place of the program's estimated offset. A barrier is a plain difference of energies.", "known_error": "This kind missed its check against measurements. The main methods missed five measured migration volumes, all small, by 93% of their mean size on average. Only one was in a host with a gap, germanium, where r²SCAN has the right sign but over twice the size. No saddle's anisotropy was checked. A migration volume can depend on the supercell's size, mostly in oxides and Ge. In r²SCAN a larger supercell changed 13 of 77 migration volumes by over 10% and 0.5 Å³, with a median of 19% among those. Ten of them were among the 32 in oxides, and two among the five in Ge.", "definitions": "Strain and stress are positive in tension. The conventional cell's a lies along x and its b in the plane of x and y, and tensors are listed as xx, yy, zz, yz, xz and xy. The elastic dipole is minus the formation energy's slope in the strain, with the atoms' chemical potentials fixed. The relaxation volume is that energy's slope in the pressure, where 1 Å³ is 6.24 meV/GPa. It's the crystal's change of volume at a fixed number of sites. An atom's listed neighbours are only its nearest, and may leave out bonds that are over about a tenth longer. So these volumes and the series leave out the new site that a vacancy's atom may take elsewhere, which its formation volume and enthalpy would include. A charged defect's values depend on where its electrons go, and have the Fermi level tied to the valence band's top unless they name the conduction band. Where a strain splits either edge, dipoles and slopes take its mean. The barrier is the saddle's energy over the lowest form's, which needn't lie beside it, and leaves out the defect's formation. The migration dipole is the saddle's less the mean over the lowest form's orientations, and a positive migration volume means that pressure raises the barrier. Under biaxial strain the crystal is a film on the named plane with a free face, and under uniaxial stress a bar along the named direction with free sides, both by linear elasticity. Slopes are for the printed orientation under each equivalent plane or direction. The series takes at each sign the one that lowers the energy most, as if the defect could turn, and does so for the form and the saddle separately, so it gives the easiest copy of this hop, which needn't be enough for long-range travel. The barrier's slopes hold only while a strain splits the lowest form's orientations by less than kT.", "notes": ["The guest and the vacancy have formal charges of one sign, so the pair may not stay together.", "Another saddle on the path lay within 0.15 eV of this one, and could become the highest under strain.", "Another form lay within 0.15 eV of the lowest, and could fall below it under strain.", "At the charge +3: In the search this pair lay above its separated parts at every Fermi level, so it isn't bound, and would last only while they can't move.", "This charge needn't be the stable one at a given Fermi level.", "In r²SCAN the correction for the charge's images gives +3 Å³ of the relaxation volume of the lowest form, which is less sure for that.", "In r²SCAN the correction for the charge's images gives +3 Å³ of the relaxation volume of the saddle, which is less sure for that."], "host_crystal": {"space_group": "Ia-3", "a_b_c_Å": {"r²SCAN": [10.609, 10.609, 10.609], "HSE06": [10.587, 10.587, 10.587], "PBEsol": [10.544, 10.544, 10.544]}, "volume_per_atom_Å3": {"r²SCAN": 14.93, "HSE06": 14.83, "PBEsol": 14.65}, "bulk_modulus_GPa": {"r²SCAN": 149, "HSE06": 149, "PBEsol": 149}, "elastic_constants_in_r²SCAN_GPa": {"C11": 223, "C12": 112, "C44": 75}, "band_gap_eV": {"r²SCAN": 4.67, "HSE06": 5.69, "PBEsol": 4.12}, "gap_under_pressure_meV_per_GPa": {"r²SCAN": 27.2, "HSE06": 28.9, "PBEsol": 25.6}}, "lowest_form": {"charge": 3, "net_spin_μB": 0, "structure_in_r²SCAN": {"point_group_within_0.1_Å": "1", "in_words": "One F has 4 Y at 2.33 to 2.47 Å, and lies on a site of O, which in the perfect crystal has 4 neighbours at a mean 2.28 Å. A site of O, which in the perfect crystal has 4 neighbours at a mean 2.28 Å, is empty, with 4 Y at 2.45 to 2.55 Å from its middle.", "nearest_atoms_Å": ["F 1.28 -1.15 -1.62", "Y -0.42 0.04 -2.69", "Y 2.71 -0.33 0.09", "Y 2.73 -2.76 -2.68", "Y 0.48 -0.11 2.75", "Y -0.05 -2.75 -0.28", "Y -2.80 2.81 2.74", "Y 0.07 2.79 0.23", "Y -2.83 0.24 -0.20"]}, "Bader_charges_and_volumes_in_r²SCAN": "F -0.86 e and 14.1 Å³; the perfect host's O -1.47 e and 16.2 Å³; the perfect host's Y +2.21 e and 12.9 Å³", "elastic_dipole_eV": {"r²SCAN": [5.3, 4.8, 4.2, 2.5, -0.5, 0.6], "HSE06": [5.5, 4.9, 4.4, 2.4, -0.2, 0.3], "PBEsol": [5.6, 5.0, 4.4, 2.2, -0.4, 0.7]}, "relaxation_volume_Å3": {"r²SCAN": 5.2, "HSE06": 5.3, "PBEsol": 5.4}, "relaxation_volume_with_the_Fermi_level_at_the_conduction_band_Å3": {"r²SCAN": 18.2, "HSE06": 19.2, "PBEsol": 17.7}}, "saddle": {"charge": 3, "net_spin_μB": 0, "structure_in_r²SCAN": {"point_group_within_0.1_Å": "1", "in_words": "One F has 4 Y at 2.33 to 2.48 Å and 2 O at 2.78 to 2.79 Å, and lies on a site of O, which in the perfect crystal has 4 neighbours at a mean 2.28 Å. One O lies between the sites, with 2 Y at 2.11 to 2.14 Å and 1 Y at 2.81 Å. A site of O, which in the perfect crystal has 4 neighbours at a mean 2.28 Å, is empty, with 4 Y at 2.33 to 2.52 Å from its middle. A site of O, which in the perfect crystal has 4 neighbours at a mean 2.28 Å, is empty, with 4 Y at 2.33 to 2.49 Å from its middle. The host's other largest moves are Y by 0.30 Å.", "nearest_atoms_Å": ["O -0.23 -0.47 -0.40", "F 0.06 2.02 0.80", "Y 1.65 0.50 -0.30", "Y -1.14 -2.40 -0.23", "Y -1.42 0.42 1.98", "Y 1.45 2.81 2.50", "Y -1.39 0.50 -3.26", "Y -1.71 3.15 -0.31", "Y 1.45 -1.98 -2.92", "Y 1.46 -2.73 2.50", "O -0.12 1.46 3.53"]}, "Bader_charges_and_volumes_in_r²SCAN": "F -0.86 e and 14.1 Å³; O -1.47 e and 20.2 Å³", "elastic_dipole_eV": {"r²SCAN": [11.3, 8.6, 2.9, 0.2, -0.7, 0.9], "HSE06": [11.8, 9.0, 3.5, -0.1, -0.5, 0.6], "PBEsol": [11.2, 8.6, 3.2, 0.3, -0.5, 0.8]}, "relaxation_volume_Å3": {"r²SCAN": 8.2, "HSE06": 8.7, "PBEsol": 8.3}, "relaxation_volume_with_the_Fermi_level_at_the_conduction_band_Å3": {"r²SCAN": 21.2, "HSE06": 22.6, "PBEsol": 20.6}}, "hop": {"largest_moves_between_its_ends": "O by (0.4, -0.3, 2.5) Å", "barrier_eV": {"r²SCAN": 1.12, "HSE06": 1.11, "PBEsol": 1.08}, "migration_dipole_eV": {"r²SCAN": [6.4, 3.8, -1.9, 0.2, -0.7, 0.9], "HSE06": [6.8, 4.0, -1.5, -0.1, -0.5, 0.6], "PBEsol": [6.2, 3.5, -1.9, 0.3, -0.5, 0.8]}, "migration_volume_Å3": {"r²SCAN": 3.0, "HSE06": 3.3, "PBEsol": 2.8}, "slopes_of_the_barrier": {"meV_per_%_of_biaxial_strain": {"(0 0 1)": {"r²SCAN": -122, "HSE06": -122, "PBEsol": -116}, "(0 1 0)": {"r²SCAN": -7, "HSE06": -14, "PBEsol": -7}, "(1 0 0)": {"r²SCAN": 47, "HSE06": 41, "PBEsol": 46}}, "meV_per_%_of_strain_under_uniaxial_stress": {"[1 1 0]": {"r²SCAN": -60, "HSE06": -56, "PBEsol": -56}, "[1 -1 0]": {"r²SCAN": -38, "HSE06": -42, "PBEsol": -37}, "[1 0 -1]": {"r²SCAN": -11, "HSE06": -12, "PBEsol": -9}, "[1 0 1]": {"r²SCAN": 5, "HSE06": 1, "PBEsol": 4}, "[0 1 -1]": {"r²SCAN": 22, "HSE06": 15, "PBEsol": 22}, "[0 1 1]": {"r²SCAN": 16, "HSE06": 18, "PBEsol": 15}}}, "classical_rates_with_an_assumed_prefactor_of_1e13_per_s": {"at_400_°C": {"log10_of_hops_per_s": {"r²SCAN": 4.6, "HSE06": 4.7, "PBEsol": 4.9}, "factor_at_1_GPa_of_pressure": {"r²SCAN": 0.73, "HSE06": 0.7, "PBEsol": 0.74}, "range_of_the_methods_in_decades": 0.3}}}, "agreement_of_the_methods": "Each of the defect's volumes and slopes has 3 methods. Of the 13 that aren't close to zero, they agree on every sign, and their range is a median 12% of the largest size.", "series_in_r²SCAN": {"hydrostatic_pressure": {"volume_change_%": [-1.5, 0.0, 1.5], "pressure_GPa": [2.31, 0.0, -2.16], "lowest_form": {"mean_distance_from_F_to_its_4_nearest_Y_Å": [2.383, 2.397, 2.411], "mean_distance_from_an_empty_site_of_O_to_its_neighbours_Å": [2.493, 2.512, 2.531]}, "saddle": {"mean_distance_from_F_to_its_4_nearest_Y_Å": [2.397, 2.412, 2.428], "mean_distance_from_an_empty_site_of_O_to_its_neighbours_less_any_that_has_left_its_site_Å": [2.429, 2.447, 2.466]}, "barrier_eV": [1.158, 1.12, 1.076]}, "biaxial_strain_on_(0 0 1)_unless_another_is_named": {"strain_%": [-2.0, -1.0, 0.0, 1.0, 2.0], "stress_GPa": [-4.7, -2.29, 0.0, 2.16, 4.2], "volume_change_per_unit_strain": 0.99, "lowest_form": {"plane": ["(1 0 0)", "(1 0 0)", null, "(0 0 1)", "(0 0 1)"], "mean_distance_from_F_to_its_4_nearest_Y_Å": [2.384, 2.39, 2.397, 2.407, 2.418], "mean_distance_from_an_empty_site_of_O_to_its_neighbours_Å": [2.494, 2.503, 2.512, 2.527, 2.541]}, "saddle": {"plane": ["(1 0 0)", "(1 0 0)", null, "(0 0 1)", "(0 0 1)"], "mean_distance_from_F_to_its_4_nearest_Y_Å": [2.399, 2.405, 2.412, 2.423, 2.434], "mean_distance_from_an_empty_site_of_O_to_its_neighbours_less_any_that_has_left_its_site_Å": [2.422, 2.434, 2.447, 2.458, 2.468]}, "barrier_eV": [1.049, 1.084, 1.12, 1.009, 0.898]}, "uniaxial_stress_along_[1 1 0]_unless_another_is_named": {"strain_%": [-1.0, 0.0, 1.0], "stress_GPa": [-1.81, 0.0, 1.76], "volume_change_per_unit_strain": 0.4, "lowest_form": {"direction": ["[0 1 -1]", null, "[0 1 1]"], "mean_distance_from_F_to_its_4_nearest_Y_Å": [2.393, 2.397, 2.398], "mean_distance_from_an_empty_site_of_O_to_its_neighbours_Å": [2.507, 2.512, 2.515]}, "saddle": {"direction": ["[0 1 -1]", null, "[1 1 0]"], "mean_distance_from_F_to_its_4_nearest_Y_Å": [2.409, 2.412, 2.412], "mean_distance_from_an_empty_site_of_O_to_its_neighbours_less_any_that_has_left_its_site_Å": [2.438, 2.447, 2.449]}, "barrier_eV": [1.13, 1.12, 1.084]}}, "run_times": ["r²SCAN relaxation and search for lower states of the perfect supercell, in the DFT code (160 atoms): 117 s on 16 vCPUs (AMD EPYC).", "r²SCAN relaxation and search for lower states, in the DFT code (159 atoms): 183 s on 16 vCPUs (AMD EPYC).", "r²SCAN relaxations and searches for lower states under strain of the perfect supercell, in the DFT code, 6 runs (160 atoms): 238 to 550 s each on 16 vCPUs (AMD EPYC).", "r²SCAN relaxations and searches for lower states under strain, in the DFT code (159 atoms): 3,511 s on 16 vCPUs (Intel Xeon).", "r²SCAN saddle search and search for lower states, in the DFT code (159 atoms): 601 s on 16 vCPUs (AMD EPYC).", "r²SCAN saddle searches and searches for lower states under strain, in the DFT code (159 atoms): 2,397 s on 16 vCPUs (Intel Xeon).", "HSE06 relaxation and search for lower states of the perfect supercell, in the DFT code (160 atoms): 39 s on one H200.", "HSE06 relaxation and search for lower states, in the DFT code (159 atoms): 36 s on one H100.", "HSE06 saddle search and search for lower states, in the DFT code (159 atoms): 48 s on one H100.", "PBEsol relaxation and search for lower states of the perfect supercell, in the DFT code (160 atoms): 136 s on 8 vCPUs (AMD EPYC).", "PBEsol relaxation and search for lower states, in the DFT code (159 atoms): 148 s on 8 vCPUs (Intel Xeon).", "PBEsol saddle search and search for lower states, in the DFT code (159 atoms): 180 s on 8 vCPUs (Intel Xeon)."]}